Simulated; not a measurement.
{"formula": "Ba2SrSn2O7", "space_group": "I4/mmm", "property": "band gap under pressure", "method": {"name": "r²SCAN, from cells of slightly less and more volume with the shape and atoms relaxed, at 0 K", "program": "dft", "known_error": "In our tests of r²SCAN on nine mostly stiff crystals without moments, the gap's dE/d ln V was on average 1.0 eV from the measured one and its dE/dP 7 meV per GPa, though a soft crystal's error per GPa can be many times that."}, "notes": ["The slopes leave out spin–orbit coupling, which can change them.", "The remaining notes are on the crystal's structure and ground state.", "The gap in r²SCAN is typically 20 to 30% too narrow, by our tests."], "values": {"gap_slope_with_pressure_meV_per_GPa": 77.3, "gap_slope_with_log_volume_eV": -9.85, "least_direct_gap_slope_with_log_volume_eV": -9.75, "hydrostatic_bulk_modulus_GPa": 127}, "structure": {"cell": {"a": 4.114, "c": 21.417}, "sites": [["Ba", "4e", 0, 0, 0.1844], ["Sr", "2a", 0, 0, 0], ["Sn", "4e", 0, 0, 0.4052], ["O", "2b", 0, 0, 0.5], ["O", "4e", 0, 0, 0.3087], ["O", "8g", 0, 0.5, 0.0921]], "relaxed_in": "r²SCAN", "starting_structure": "a calculated one, made by putting other elements into a structure from the Materials Project or the Crystallography Open Database and relaxing it with the learned potential PET-OMat"}, "ground_state": {"method": "r²SCAN", "program": "dft", "energy_above_hull_meV_per_atom": 15, "band_gap_eV": 2.87, "band_gap_with_spin_orbit_eV": 2.87, "magnetic_order": "none"}, "notes_on_the_results": {"notes": ["With 2% less and more volume (steps of 0.02 in ln V), and the shape and atoms relaxed, the pressure changes by +2.68 and −2.41 GPa, which is a bulk modulus of 127 GPa. Each 1% of volume changes a by 0.32% and c by 0.35%.", "The r²SCAN gap changes by +201 meV when squeezed and by −193 meV when stretched, so dE/d ln V is −9.85 eV and dE/dP is 77.3 meV per GPa.", "The least direct gap changes by +199 meV when squeezed and by −190 meV when stretched, so its dE/d ln V is −9.75 eV and its dE/dP is 76.5 meV per GPa."]}, "run_times": {"this_property": ["r²SCAN relaxation in a fixed cell, 5 runs (12 atoms, 243 k-points): from 8 s (2 steps) to 12 s (5 steps) on 16 vCPUs (AMD EPYC), summing to 51 s.", "r²SCAN single point with band energies, 3 runs (12 atoms, 64 k-points, bands at 27 k-points): 12 to 13 s each on 4 vCPUs, summing to 38 s.", "Together these used 16 vCPU-minutes."]}}